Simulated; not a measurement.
{"formula": "Bi4Ta2O11", "space_group": "P-1", "property": "large polarons", "method": {"name": "r²SCAN, by Fröhlich's model and Feynman's solution of it, from the band masses, the Born charges and the vibrations at Γ", "program": "dft", "known_error": "In our tests on six simple semiconductors and halides, the electrons' coupling lay within 20% of the value that follows from measurements in five (listed by Devreese, arXiv:cond-mat/0004497) and was half of it in CuCl (whose measured phonon we took from memory), and holes, edges of d or f bands and compounds of Pb, Bi or Po weren't tested."}, "notes": ["Spin–orbit coupling is left out. Where an edge is made of the levels of Bi or Ta, other than s levels, it can change that carrier's mass severalfold, and the other values change with the mass.", "Masses are in electron masses, at the polar phonons' energy from each band edge, and α is the Fröhlich coupling. The model leaves out short-range forces, which can trap a carrier whatever its α.", "Here k is in the reciprocal vectors of the cell that is given.", "The remaining notes are on the crystal's structure and ground state.", "With spin–orbit coupling a gap in r²SCAN is usually too narrow, so it needn't be nearer the real one than the gap without."], "caution": "The crystal's structure or ground state is in some doubt; see the notes after the results.", "values": {"electron_frohlich_coupling": null, "electron_polaron_binding_meV": null, "electron_polaron_mass_m_e": null, "hole_frohlich_coupling": 5.69, "hole_polaron_binding_meV": null, "hole_polaron_mass_m_e": null, "mean_longitudinal_polar_phonon_meV": 65}, "structure": {"cell": {"a": 6.614, "b": 7.667, "c": 9.943, "alpha": 79.01, "beta": 89.57, "gamma": 89.87}, "sites": [["Bi", "2i", 0.0679, 0.0488, 0.3168], ["Bi", "2i", 0.1093, 0.5459, 0.3316], ["Bi", "2i", 0.249, 0.8733, 0.023], ["Bi", "2i", 0.2646, 0.375, 0.0196], ["Ta", "2i", 0.4105, 0.2025, 0.6907], ["Ta", "2i", 0.4155, 0.7031, 0.6864], ["O", "2i", 0.0409, 0.0874, 0.1048], ["O", "2i", 0.0949, 0.6132, 0.1179], ["O", "2i", 0.1315, 0.2574, 0.6513], ["O", "2i", 0.1315, 0.6566, 0.6732], ["O", "2i", 0.2832, 0.2692, 0.2623], ["O", "2i", 0.2862, 0.8542, 0.2628], ["O", "2i", 0.3428, 0.9464, 0.7131], ["O", "2i", 0.3884, 0.1756, 0.8947], ["O", "2i", 0.4125, 0.6333, 0.9013], ["O", "2i", 0.482, 0.4538, 0.6848], ["O", "2i", 0.494, 0.7825, 0.4998]], "relaxed_in": "r²SCAN", "starting_structure": "a calculated one from the Materials Project"}, "ground_state": {"method": "r²SCAN", "program": "dft", "energy_above_hull_meV_per_atom": 0, "magnetic_order": "none"}, "notes_on_the_results": {"notes": ["ε∞ is 5.67 and ε₀ is 66.6, and 1/ε∞ − 1/ε₀, as a mean over directions, is 0.160. The longitudinal polar modes that screen most lie between 41 and 90 meV.", "Electrons, at the zone-boundary point k = (0.5, 0, 0): the conductivity mass is 2.6, and α uses ⟨√m⟩² = 3.4. Summed over the polar modes, α is 4.44, and with a mean phonon of 64 meV the length √(ħ/2mω) is 4.2 Å. The polaron is bound by 302 meV, and its mass is 16. With the band's anisotropy, the coupling adds to the polaron's mass, to first order, as α = 6.34 would in a round band. By direction and band, the masses run from about 1.2 to 110 or more, so one mass stands for them only roughly. The polaron's mass is unsure, since at so strong a coupling it rises steeply with any error in α, and the carrier may trap itself. The conductivity mass and the polaron's mass are unsure, since they depend on how the band is interpolated and averaged between the calculated directions. None of these numbers for the electrons counts as a value, since in some directions their band turns back short of the energy at which its mass is fitted, so that the fitted masses jump from one direction to the next.", "Holes, at a point near k = (0.13, −0.11, 0.08): the conductivity mass is 5.3, and α uses ⟨√m⟩² = 5.6. Summed over the polar modes, α is 5.69, and with a mean phonon of 64 meV the length √(ħ/2mω) is 3.3 Å. The polaron is bound by 403 meV, and its mass is 41. With the band's anisotropy, the coupling adds to the polaron's mass, to first order, as α = 7.09 would in a round band. By direction and band, the masses run from about 2.0 to 13 or more, so one mass stands for them only roughly. The polaron's binding and mass count as no value, since so strongly coupled a carrier may well trap itself and hop, which a large polaron's model doesn't describe.", "Each band within 0.12 eV of an edge is calculated out to 0.4 Å⁻¹ from it, and interpolated smoothly between the calculated directions. The conductivity mass is from the carriers' mean squared speed in those bands, by Boltzmann's weights. Their kT is set to two fifths of the phonons' energy, so that a parabolic band's current would be carried at that energy.", "For the coupling and the range of masses, a band is taken as a parabola in each direction, which understates α and the polaron's mass where it flattens further out. Where it doesn't reach the phonons' energy, the parabola is fitted where it comes nearest to that, and is rough. In the coupling, a split-off band counts by its Boltzmann factor at 300 K, or is left out if it's over 0.04 eV away and flat in some direction. A polaron's mass is the conductivity mass times the factor that Feynman's whole solution gives for the ellipsoid that best fits its band.", "The remaining notes are on the crystal's structure and ground state.", "The ground state's band edges weren't searched for again with spin–orbit coupling, so its gap with that may be too wide.", "Without spin–orbit coupling, a wide gap in r²SCAN of an oxide of Bi is typically within about 10% of the measured edge of absorption."]}, "run_times": {"this_property": ["r²SCAN DFPT Γ-point phonons, permittivity and Born charges with their ground state (34 atoms, 18 k-points, 6×6×6 k-mesh for the field's response in a reduced basis): 61 min on 16 vCPUs (AMD EPYC).", "r²SCAN single point with band energies, 3 runs (34 atoms, 18 k-points): from 15 s (bands at 1 k-point) to 82 s (bands at 393 k-points) on 16 vCPUs, summing to 2.3 min.", "Together these used 17 vCPU-hours."]}}